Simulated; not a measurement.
{"material": "Si₀.₁₅₆₂₅Ge₀.₈₄₃₇₅/Si₀.₉₀₆₂₅Sn₀.₀₉₃₇₅ on Ge(110)", "family": "junctions of silicon, germanium and tin", "design": {"substrate": "Ge", "face": "110", "first": "Si0.15625Ge0.84375", "second": "Si0.90625Sn0.09375"}, "junction": "Si₀.₁₅₆₂₅Ge₀.₈₄₃₇₅/Si₀.₉₀₆₂₅Sn₀.₀₉₃₇₅ on Ge(110)", "substrate": "Ge", "face": "110", "method": "VASP. Each layer is strained to the substrate's lattice and relaxed in r²SCAN+rVV10. Its band edges are HSE06's, plus the shift that spin–orbit coupling gives the valence edge in r²SCAN. A superlattice of the two, relaxed in r²SCAN, lines them up. An alloy's conduction edge is the centre of its lowest unfolded valley. Its valence edge comes from the centre of its cell's three top levels, split again by the standard three-band formula, with its parents' calculated splitting under this strain and the cell's own strength of spin–orbit coupling.", "check_against_measurements": {"summary": "Against 19 measured junctions on (001), the barrier for holes missed by 0.10 eV on average, which passed narrowly. Most were measured by only one laboratory each, 17 have pure silicon as one side, and only three differ in tin, by up to 10%. The four barriers for electrons all join silicon to alloys with at most 35% germanium, so those in germanium-rich or tin alloys are unchecked, as are junctions of germanium with its tin alloys, the (110) face and the gaps.", "properties": {"barrier for holes": {"bar": "met", "least_change_taken_as_resolved": "0.2 eV"}, "barrier for electrons": {"bar": "missed, with only four measured junctions against the six needed, though those were 0.05 eV off on average", "least_change_taken_as_resolved": "0.2 eV"}}}, "limits": "The atoms are at rest and the interfaces abrupt. Each layer is taken as coherent and uniform, whether or not it could be grown so. This method's gaps are mostly too small, by up to about 0.3 eV in cubic III–V compounds, 0.5 in cubic II–VI ones and 0.9 in ZnO, so it can close a narrow gap that is really open. Against the centre of the top levels in cells of 256 atoms, in r²SCAN without spin–orbit coupling, an alloy's valence edge was mostly within 0.04 eV, but up to 0.12 too low in alloys of very unlike anions, whose highest, partly localised level lay up to 0.18 above it. The small cell also mixes the valleys, so the conduction edge can lie 0.3 eV above the cell's lowest level, and is then uncertain by about 0.1.", "definition": "A barrier is the step in energy that a carrier meets in passing from the first layer into the second, as the mean of the superlattice's two interfaces. For electrons it is the second layer's conduction edge less the first's, and for holes the first layer's valence edge less the second's.", "barriers_eV": {"HSE06": {"electrons": -0.319, "holes": 0.278}, "HSE06 with spin–orbit coupling": {"electrons": -0.319, "holes": 0.325}}, "alignment_as_calculated": "of type II, with electrons in the second layer and holes in the first, whose edges lie 0.47 eV apart", "first_layer": {"material": "Si0.15625Ge0.84375", "cell": "one special quasirandom structure of 32 atoms", "unstrained_a_by_Vegards_law_A": 5.616, "mean_strain_in_plane_percent": 0.61, "strain_along_growth_axis_percent": -0.36, "mean_tensile_stress_in_plane_GPa": 1.2, "mean_bond_lengths_A": {"Ge–Ge": 2.451, "Si–Ge": 2.412, "Si–Si": 2.37}, "band_gap_eV": {"HSE06": 0.849, "HSE06 with spin–orbit coupling": 0.785}, "HSE06_valleys_above_conduction_edge_eV": {"L": [0.0, 0.02, 0.11, 0.12], "Δ": [0.14, 0.14, 0.16], "X": [0.26, 0.28, 0.26], "Γ": [0.38]}, "splitting_of_top_two_valence_bands_from_its_parents_under_this_strain_eV": 0.051, "small_cells_own_highest_level_above_the_valence_edge_eV": 0.007, "structure_before_relaxing": {"cell_A": [[7.99, 0.0, 0.0], [0.0, 11.3, 0.0], [0.0, 0.0, 7.914]], "symbols": ["Si", "Ge", "Ge", "Ge", "Ge", "Ge", "Si", "Si", "Si", "Ge", "Ge", "Ge", "Ge", "Ge", "Ge", "Ge", "Ge", "Ge", "Ge", "Ge", "Ge", "Ge", "Ge", "Ge", "Si", "Ge", "Ge", "Ge", "Ge", "Ge", "Ge", "Ge"], "positions_A": [[0.0, 0.0, 0.989], [0.0, 1.412, 2.968], [1.998, 2.825, 2.968], [1.998, 4.238, 0.989], [0.0, 0.0, 4.946], [0.0, 1.412, 6.924], [1.998, 2.825, 6.924], [1.998, 4.238, 4.946], [0.0, 5.65, 0.989], [0.0, 7.062, 2.968], [1.998, 8.475, 2.968], [1.998, 9.888, 0.989], [0.0, 5.65, 4.946], [0.0, 7.062, 6.924], [1.998, 8.475, 6.924], [1.998, 9.888, 4.946], [3.995, 0.0, 0.989], [3.995, 1.412, 2.968], [5.993, 2.825, 2.968], [5.993, 4.238, 0.989], [3.995, 0.0, 4.946], [3.995, 1.412, 6.924], [5.993, 2.825, 6.924], [5.993, 4.238, 4.946], [3.995, 5.65, 0.989], [3.995, 7.062, 2.968], [5.993, 8.475, 2.968], [5.993, 9.888, 0.989], [3.995, 5.65, 4.946], [3.995, 7.062, 6.924], [5.993, 8.475, 6.924], [5.993, 9.888, 4.946]]}, "structure_after_relaxing": {"cell_A": [[7.99, 0.0, 0.0], [0.0, 11.3, 0.0], [0.0, 0.0, 7.914]], "symbols": ["Si", "Ge", "Ge", "Ge", "Ge", "Ge", "Si", "Si", "Si", "Ge", "Ge", "Ge", "Ge", "Ge", "Ge", "Ge", "Ge", "Ge", "Ge", "Ge", "Ge", "Ge", "Ge", "Ge", "Si", "Ge", "Ge", "Ge", "Ge", "Ge", "Ge", "Ge"], "positions_A": [[0.008, 0.01, 0.984], [0.006, 1.405, 2.94], [1.993, 2.85, 2.982], [1.997, 4.265, 0.962], [0.004, 0.002, 4.95], [0.032, 1.429, 6.951], [1.993, 2.85, 6.912], [1.993, 4.212, 4.972], [0.004, 5.642, 0.986], [0.008, 7.031, 2.945], [1.993, 8.465, 2.955], [1.969, 9.914, 0.989], [0.031, 5.617, 4.951], [0.004, 7.037, 6.948], [1.993, 8.464, 6.938], [1.997, 9.877, 4.946], [3.986, 0.01, 0.985], [3.991, 1.429, 2.967], [5.998, 2.827, 2.955], [5.993, 4.287, 0.989], [3.991, 0.003, 4.95], [3.964, 1.452, 6.925], [5.997, 2.828, 6.937], [5.998, 4.233, 4.947], [3.991, 5.642, 0.986], [3.986, 7.037, 2.941], [5.997, 8.459, 2.959], [6.02, 9.92, 0.985], [3.964, 5.617, 4.951], [3.991, 7.043, 6.953], [5.997, 8.459, 6.933], [5.993, 9.884, 4.95]]}}, "second_layer": {"material": "Si0.90625Sn0.09375", "cell": "one special quasirandom structure of 32 atoms", "unstrained_a_by_Vegards_law_A": 5.535, "mean_strain_in_plane_percent": 2.08, "strain_along_growth_axis_percent": -0.97, "mean_tensile_stress_in_plane_GPa": 4.2, "mean_bond_lengths_A": {"Si–Si": 2.396, "Si–Sn": 2.549, "Sn–Sn": 2.723}, "band_gap_eV": {"HSE06": 0.808, "HSE06 with spin–orbit coupling": 0.791}, "HSE06_valleys_above_conduction_edge_eV": {"X": [0.13, 0.14, 0.0], "Δ": [0.03, 0.03, 0.02], "L": [0.53, 0.55, 0.86, 0.86], "Γ": [1.62]}, "splitting_of_top_two_valence_bands_from_its_parents_under_this_strain_eV": 0.223, "small_cells_own_highest_level_above_the_valence_edge_eV": -0.006, "structure_before_relaxing": {"cell_A": [[7.99, 0.0, 0.0], [0.0, 11.3, 0.0], [0.0, 0.0, 7.732]], "symbols": ["Si", "Si", "Si", "Si", "Si", "Si", "Si", "Si", "Si", "Si", "Si", "Si", "Si", "Si", "Sn", "Si", "Si", "Si", "Si", "Si", "Si", "Si", "Si", "Si", "Si", "Si", "Si", "Si", "Si", "Sn", "Si", "Sn"], "positions_A": [[0.0, 0.0, 0.966], [0.0, 1.412, 2.899], [1.998, 2.825, 2.899], [1.998, 4.238, 0.966], [0.0, 0.0, 4.832], [0.0, 1.412, 6.765], [1.998, 2.825, 6.765], [1.998, 4.238, 4.832], [0.0, 5.65, 0.966], [0.0, 7.062, 2.899], [1.998, 8.475, 2.899], [1.998, 9.888, 0.966], [0.0, 5.65, 4.832], [0.0, 7.062, 6.765], [1.998, 8.475, 6.765], [1.998, 9.888, 4.832], [3.995, 0.0, 0.966], [3.995, 1.412, 2.899], [5.993, 2.825, 2.899], [5.993, 4.238, 0.966], [3.995, 0.0, 4.832], [3.995, 1.412, 6.765], [5.993, 2.825, 6.765], [5.993, 4.238, 4.832], [3.995, 5.65, 0.966], [3.995, 7.062, 2.899], [5.993, 8.475, 2.899], [5.993, 9.888, 0.966], [3.995, 5.65, 4.832], [3.995, 7.062, 6.765], [5.993, 8.475, 6.765], [5.993, 9.888, 4.832]]}, "structure_after_relaxing": {"cell_A": [[7.99, 0.0, 0.0], [0.0, 11.3, 0.0], [0.0, 0.0, 7.751]], "symbols": ["Si", "Si", "Si", "Si", "Si", "Si", "Si", "Si", "Si", "Si", "Si", "Si", "Si", "Si", "Sn", "Si", "Si", "Si", "Si", "Si", "Si", "Si", "Si", "Si", "Si", "Si", "Si", "Si", "Si", "Sn", "Si", "Sn"], "positions_A": [[-0.008, 0.042, 1.013], [-0.001, 1.482, 2.887], [1.977, 2.817, 2.886], [1.978, 4.217, 0.989], [0.097, 0.146, 4.807], [0.02, 1.453, 6.802], [1.997, 2.842, 6.803], [1.978, 4.215, 4.823], [-0.002, 5.585, 0.994], [0.012, 7.047, 2.888], [1.995, 8.481, 2.899], [1.988, 10.023, 1.097], [-0.024, 5.611, 4.823], [-0.083, 6.943, 6.805], [1.888, 8.567, 6.774], [1.985, 10.037, 4.706], [4.015, 0.018, 0.99], [3.996, 1.475, 2.888], [6.01, 2.79, 2.905], [6.003, 4.191, 1.007], [3.904, 0.12, 4.825], [3.974, 1.451, 6.801], [5.99, 2.816, 6.782], [6.002, 4.193, 4.804], [3.986, 5.488, 1.097], [3.976, 7.031, 2.883], [5.989, 8.357, 2.803], [6.021, 9.906, 1.003], [4.004, 5.515, 4.711], [4.084, 6.958, 6.796], [6.12, 8.457, 6.904], [6.013, 9.925, 4.828]]}}, "superlattice_before_relaxing": {"cell_A": [[7.99, 0.0, 0.0], [0.0, 11.3, 0.0], [0.0, 0.0, 31.331]], "symbols": ["Si", "Ge", "Ge", "Ge", "Ge", "Ge", "Si", "Si", "Si", "Ge", "Ge", "Ge", "Ge", "Ge", "Ge", "Ge", "Ge", "Ge", "Ge", "Ge", "Ge", "Ge", "Ge", "Ge", "Si", "Ge", "Ge", "Ge", "Ge", "Ge", "Ge", "Ge", "Si", "Ge", "Ge", "Ge", "Ge", "Ge", "Si", "Si", "Si", "Ge", "Ge", "Ge", "Ge", "Ge", "Ge", "Ge", "Ge", "Ge", "Ge", "Ge", "Ge", "Ge", "Ge", "Ge", "Si", "Ge", "Ge", "Ge", "Ge", "Ge", "Ge", "Ge", "Si", "Si", "Si", "Si", "Si", "Si", "Si", "Si", "Si", "Si", "Si", "Si", "Si", "Si", "Sn", "Si", "Si", "Si", "Si", "Si", "Si", "Si", "Si", "Si", "Si", "Si", "Si", "Si", "Si", "Sn", "Si", "Sn", "Si", "Si", "Si", "Si", "Si", "Si", "Si", "Si", "Si", "Si", "Si", "Si", "Si", "Si", "Sn", "Si", "Si", "Si", "Si", "Si", "Si", "Si", "Si", "Si", "Si", "Si", "Si", "Si", "Si", "Sn", "Si", "Sn"], "positions_A": [[0.008, 0.01, 0.984], [0.006, 1.405, 2.94], [1.993, 2.85, 2.982], [1.997, 4.265, 0.962], [0.004, 0.002, 4.95], [0.032, 1.429, 6.951], [1.993, 2.85, 6.912], [1.993, 4.212, 4.972], [0.004, 5.642, 0.986], [0.008, 7.031, 2.945], [1.993, 8.465, 2.955], [1.969, 9.914, 0.989], [0.031, 5.617, 4.951], [0.004, 7.037, 6.948], [1.993, 8.464, 6.938], [1.997, 9.877, 4.946], [3.986, 0.01, 0.985], [3.991, 1.429, 2.967], [5.998, 2.827, 2.955], [5.993, 4.287, 0.989], [3.991, 0.003, 4.95], [3.964, 1.452, 6.925], [5.997, 2.828, 6.937], [5.998, 4.233, 4.947], [3.991, 5.642, 0.986], [3.986, 7.037, 2.941], [5.997, 8.459, 2.959], [6.02, 9.92, 0.985], [3.964, 5.617, 4.951], [3.991, 7.043, 6.953], [5.997, 8.459, 6.933], [5.993, 9.884, 4.95], [0.008, 0.01, 8.898], [0.006, 1.405, 10.854], [1.993, 2.85, 10.896], [1.997, 4.265, 8.876], [0.004, 0.002, 12.864], [0.032, 1.429, 14.865], [1.993, 2.85, 14.826], [1.993, 4.212, 12.886], [0.004, 5.642, 8.9], [0.008, 7.031, 10.859], [1.993, 8.465, 10.869], [1.969, 9.914, 8.903], [0.031, 5.617, 12.865], [0.004, 7.037, 14.862], [1.993, 8.464, 14.852], [1.997, 9.877, 12.86], [3.986, 0.01, 8.899], [3.991, 1.429, 10.881], [5.998, 2.827, 10.869], [5.993, 4.287, 8.903], [3.991, 0.003, 12.864], [3.964, 1.452, 14.839], [5.997, 2.828, 14.851], [5.998, 4.233, 12.861], [3.991, 5.642, 8.9], [3.986, 7.037, 10.855], [5.997, 8.459, 10.873], [6.02, 9.92, 8.898], [3.964, 5.617, 12.865], [3.991, 7.043, 14.867], [5.997, 8.459, 14.847], [5.993, 9.884, 12.864], [7.982, 0.042, 16.84], [7.989, 1.482, 18.715], [1.977, 2.817, 18.714], [1.978, 4.217, 16.817], [0.097, 0.146, 20.635], [0.02, 1.453, 22.63], [1.997, 2.842, 22.631], [1.978, 4.215, 20.651], [7.989, 5.585, 16.822], [0.012, 7.047, 18.716], [1.995, 8.481, 18.727], [1.988, 10.023, 16.925], [7.966, 5.611, 20.651], [7.907, 6.943, 22.633], [1.888, 8.567, 22.602], [1.985, 10.037, 20.534], [4.015, 0.018, 16.818], [3.996, 1.475, 18.715], [6.01, 2.79, 18.733], [6.003, 4.191, 16.835], [3.904, 0.12, 20.653], [3.974, 1.451, 22.629], [5.99, 2.816, 22.61], [6.002, 4.193, 20.631], [3.986, 5.488, 16.925], [3.976, 7.031, 18.711], [5.989, 8.357, 18.631], [6.021, 9.906, 16.831], [4.004, 5.515, 20.538], [4.084, 6.958, 22.624], [6.12, 8.457, 22.732], [6.013, 9.925, 20.656], [7.982, 0.042, 24.592], [7.989, 1.482, 26.467], [1.977, 2.817, 26.465], [1.978, 4.217, 24.568], [0.097, 0.146, 28.386], [0.02, 1.453, 30.382], [1.997, 2.842, 30.383], [1.978, 4.215, 28.403], [7.989, 5.585, 24.574], [0.012, 7.047, 26.468], [1.995, 8.481, 26.479], [1.988, 10.023, 24.676], [7.966, 5.611, 28.402], [7.907, 6.943, 30.384], [1.888, 8.567, 30.354], [1.985, 10.037, 28.286], [4.015, 0.018, 24.569], [3.996, 1.475, 26.467], [6.01, 2.79, 26.485], [6.003, 4.191, 24.587], [3.904, 0.12, 28.404], [3.974, 1.451, 30.381], [5.99, 2.816, 30.361], [6.002, 4.193, 28.383], [3.986, 5.488, 24.676], [3.976, 7.031, 26.463], [5.989, 8.357, 26.382], [6.021, 9.906, 24.582], [4.004, 5.515, 28.29], [4.084, 6.958, 30.375], [6.12, 8.457, 30.484], [6.013, 9.925, 28.408]]}, "superlattice_after_relaxing": {"cell_A": [[7.99, 0.0, 0.0], [0.0, 11.3, 0.0], [0.0, 0.0, 31.331]], "symbols": ["Si", "Ge", "Ge", "Ge", "Ge", "Ge", "Si", "Si", "Si", "Ge", "Ge", "Ge", "Ge", "Ge", "Ge", "Ge", "Ge", "Ge", "Ge", "Ge", "Ge", "Ge", "Ge", "Ge", "Si", "Ge", "Ge", "Ge", "Ge", "Ge", "Ge", "Ge", "Si", "Ge", "Ge", "Ge", "Ge", "Ge", "Si", "Si", "Si", "Ge", "Ge", "Ge", "Ge", "Ge", "Ge", "Ge", "Ge", "Ge", "Ge", "Ge", "Ge", "Ge", "Ge", "Ge", "Si", "Ge", "Ge", "Ge", "Ge", "Ge", "Ge", "Ge", "Si", "Si", "Si", "Si", "Si", "Si", "Si", "Si", "Si", "Si", "Si", "Si", "Si", "Si", "Sn", "Si", "Si", "Si", "Si", "Si", "Si", "Si", "Si", "Si", "Si", "Si", "Si", "Si", "Si", "Sn", "Si", "Sn", "Si", "Si", "Si", "Si", "Si", "Si", "Si", "Si", "Si", "Si", "Si", "Si", "Si", "Si", "Sn", "Si", "Si", "Si", "Si", "Si", "Si", "Si", "Si", "Si", "Si", "Si", "Si", "Si", "Si", "Sn", "Si", "Sn"], "positions_A": [[-0.005, 0.104, 0.973], [-0.007, 1.4, 2.986], [1.984, 2.822, 3.014], [1.977, 4.223, 0.994], [0.008, -0.026, 4.975], [0.034, 1.423, 6.966], [1.993, 2.849, 6.931], [1.997, 4.209, 4.99], [-0.012, 5.611, 0.959], [0.006, 7.028, 2.919], [1.996, 8.475, 2.964], [1.961, 10.039, 1.079], [0.041, 5.626, 4.95], [0.007, 7.032, 6.967], [1.996, 8.46, 6.983], [2.003, 9.851, 4.982], [4.025, 0.061, 0.923], [4.008, 1.423, 2.962], [6.01, 2.818, 2.994], [6.01, 4.184, 0.969], [3.99, -0.009, 4.953], [3.964, 1.449, 6.933], [6.0, 2.83, 6.95], [5.995, 4.256, 4.963], [4.003, 5.512, 1.113], [3.994, 7.029, 2.971], [6.001, 8.468, 2.979], [6.06, 9.925, 0.997], [3.957, 5.633, 4.993], [3.99, 7.039, 7.0], [5.996, 8.451, 6.967], [5.991, 9.868, 4.983], [0.008, 0.014, 8.922], [0.006, 1.405, 10.88], [1.99, 2.852, 10.928], [1.997, 4.258, 8.902], [0.001, 0.007, 12.891], [0.026, 1.41, 14.912], [1.995, 2.839, 14.881], [1.993, 4.199, 12.93], [0.005, 5.635, 8.921], [0.009, 7.02, 10.888], [1.992, 8.462, 10.903], [1.968, 9.917, 8.94], [0.032, 5.617, 12.911], [0.0, 7.048, 14.911], [1.998, 8.487, 14.9], [1.995, 9.879, 12.894], [3.988, 0.014, 8.924], [3.99, 1.433, 10.916], [6.0, 2.829, 10.907], [5.994, 4.279, 8.93], [3.991, 0.008, 12.906], [3.965, 1.412, 14.927], [5.991, 2.832, 14.931], [5.995, 4.223, 12.914], [3.99, 5.632, 8.932], [3.985, 7.03, 10.879], [5.997, 8.453, 10.896], [6.022, 9.919, 8.925], [3.961, 5.613, 12.887], [3.99, 7.043, 14.877], [5.988, 8.487, 14.879], [5.992, 9.883, 12.881], [7.996, -0.046, 16.851], [7.999, 1.483, 18.669], [1.985, 2.837, 18.682], [1.997, 4.254, 16.787], [0.094, 0.172, 20.609], [0.019, 1.459, 22.613], [1.996, 2.845, 22.611], [1.973, 4.214, 20.631], [8.005, 5.609, 16.845], [0.015, 7.046, 18.734], [1.993, 8.466, 18.718], [1.998, 9.902, 16.841], [7.96, 5.603, 20.648], [7.903, 6.946, 22.615], [1.884, 8.571, 22.559], [1.978, 10.059, 20.495], [3.983, -0.034, 16.873], [3.981, 1.479, 18.713], [5.999, 2.802, 18.697], [5.988, 4.288, 16.855], [3.902, 0.131, 20.645], [3.972, 1.454, 22.617], [5.988, 2.816, 22.595], [6.004, 4.176, 20.616], [3.975, 5.614, 16.804], [3.97, 7.038, 18.685], [5.988, 8.347, 18.61], [5.986, 9.904, 16.822], [4.007, 5.498, 20.496], [4.084, 6.961, 22.578], [6.121, 8.464, 22.701], [6.015, 9.939, 20.623], [7.983, 0.041, 24.566], [7.99, 1.483, 26.438], [1.979, 2.818, 26.433], [1.978, 4.225, 24.542], [0.098, 0.144, 28.357], [0.025, 1.475, 30.332], [1.997, 2.854, 30.327], [1.978, 4.228, 28.361], [7.988, 5.591, 24.553], [0.011, 7.056, 26.439], [1.995, 8.484, 26.446], [1.988, 10.021, 24.641], [7.967, 5.611, 28.357], [7.911, 6.931, 30.338], [1.883, 8.55, 30.314], [1.983, 10.037, 28.255], [4.012, 0.017, 24.541], [3.996, 1.474, 26.429], [6.007, 2.79, 26.446], [6.002, 4.199, 24.558], [3.902, 0.118, 28.36], [3.974, 1.492, 30.291], [5.995, 2.814, 30.281], [6.004, 4.205, 28.331], [3.986, 5.499, 24.645], [3.977, 7.039, 26.439], [5.99, 8.364, 26.359], [6.019, 9.91, 24.556], [4.006, 5.523, 28.27], [4.084, 6.956, 30.375], [6.131, 8.431, 30.458], [6.013, 9.925, 28.394]]}, "run_times": ["r²SCAN+rVV10 relaxation of a strained layer in VASP, 2 runs (32 atoms): 988 to 1,902 s each on 16 vCPUs (AMD EPYC, Intel Xeon).", "r²SCAN and HSE06 levels of a strained layer in VASP, 2 runs (32 atoms): 411 to 2,332 s each on 16 vCPUs (AMD EPYC, Intel Xeon).", "r²SCAN levels of a strained layer, without and with spin–orbit coupling, in VASP, 2 runs (32 atoms): 287 to 1,077 s each on 16 vCPUs (AMD EPYC).", "r²SCAN relaxation of the superlattice in VASP (128 atoms): 1,542 s on 60 vCPUs (AMD EPYC)."]}